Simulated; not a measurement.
{"formula": "Ba2BiFeS5", "space_group": "Pnma", "property": "relaxed structure and formation energy", "method": {"name": "r²SCAN+rVV10", "program": "dft", "known_error": "On compounds with a large volume per atom in our tests, it missed measured formation enthalpies by 0.06 eV per atom and volumes by 1.7% on average. Its competing phases and elements may have used one too. Put on one zero, their energies agreed within 0.13 meV per atom in nine of ten, but about one magnetic run in fifty ended in another state."}, "notes": ["A learned potential took the relaxation's first steps, and DFT finished it. No distortion of lower symmetry was looked for, except any that an order of spins or orbitals brings, so the crystal may be unstable against one.", "The values with spin–orbit coupling rest on a further run, with no atom moved and the spins started along c. All the others leave it out. In our tests on four compounds of Pb, formation energies lay 0.12 eV per atom below measured enthalpies on average without the coupling, and 0.03 below with it.", "The hull is built from a list of measured and predicted phases of these elements, in the same method. Most of those were relaxed by a learned potential and then loosely by DFT, which in a few left the potential's cell as it was.", "In our tests the cohesive energies of 22 transition metals missed by 0.4 eV per atom on average, and a compound carries its elements' errors in proportion.", "Without spin–orbit coupling, which lowers free atoms of Tl, Pb, Bi and Po, the cohesive energy is too high.", "A label such as S1 counts that element's sites, in the structure's order.", "Our list of phases has no other structure of this formula, so none was compared.", "Its gap is called direct or indirect in the zone of the magnetic cell, which is twice as large as the crystal's primitive cell and folds its bands.", "Without a U, the gap in r²SCAN+rVV10 of a compound with moments on an open d shell can be several times too narrow.", "r²SCAN+rVV10 can choose the wrong magnetic order, or give one to a crystal that really has none."], "structure": {"cell": {"a": 12.099, "b": 8.896, "c": 8.831}, "sites": [["Ba", "8d", 0.1773, 0.0098, 0.1138], ["Bi", "4c", 0.4855, 0.25, 0.9625], ["Fe", "4c", 0.4048, 0.25, 0.3265], ["S", "4c", 0.0043, 0.25, 0.9651], ["S", "4c", 0.2243, 0.25, 0.3819], ["S", "4c", 0.2857, 0.25, 0.8695], ["S", "8d", 0.0549, 0.5466, 0.6809]], "relaxed_in": "r²SCAN+rVV10", "before_relaxation": {"source": "a measured one from the Crystallography Open Database", "space_group": "Pnma", "cell": {"a": 12.121, "b": 8.913, "c": 8.837}, "sites": [["Ba", "8d", 0.1774, 0.0089, 0.1166], ["Bi", "4c", 0.4827, 0.25, 0.9673], ["Fe", "4c", 0.4052, 0.25, 0.3279], ["S", "4c", 0.0054, 0.25, 0.963], ["S", "4c", 0.2249, 0.25, 0.3835], ["S", "4c", 0.2854, 0.25, 0.8737], ["S", "8d", 0.0552, 0.5457, 0.6815]]}}, "values": {"formation_energy_eV_per_atom": -1.453, "energy_above_hull_meV_per_atom": 0, "cohesive_energy_eV_per_atom": 4.49, "band_gap_eV": 1.31, "gap_is_direct": false, "least_direct_gap_eV": 1.33, "density_g_per_cm3": 4.89, "volume_Å3_per_atom": 26.4, "magnetic_order": "antiferromagnetic", "kind_of_order_is_decided_in_this_method": true, "net_moment_μB_per_formula_unit": 0.0, "formation_energy_with_spin_orbit_eV_per_atom": -1.42, "band_gap_with_spin_orbit_eV": 1.23, "dimensions_of_bonding": 3, "is_polar": false, "nearest_neighbours_Å": {"Fe–S": 2.2, "Bi–S": 2.55, "Ba–S": 3.24}, "neighbours": {"Ba": "8 S at 3.24 to 3.36 Å", "Bi": "6 S (3 at 2.55 to 2.69 and 3 at 3.05 to 3.20 Å) [1 more S at 3.78 Å]", "Fe": "4 S (1 at 2.20, 1 at 2.24 and 2 at 2.27 Å) [FeS₄ tetrahedron]", "S1": "1 Fe at 2.20 Å and 4 Ba (2 at 3.26 and 2 at 3.27 Å)", "S2": "1 Fe at 2.24 Å, 1 Bi at 3.20 Å and 4 Ba (2 at 3.24 and 2 at 3.31 Å)", "S3": "1 Bi at 2.55 Å and 4 Ba (2 at 3.26 and 2 at 3.31 Å)", "S4": "1 Fe at 2.27 Å, 2 Bi at 2.69 and 3.05 Å and 2 Ba at 3.31 and 3.36 Å"}, "shortest_distances_of_other_pairs_Å": {"Bi–Fe": 3.36, "Ba–Fe": 3.57}, "lowest_mixture_of_other_formulas": [{"formula": "Ba5Fe4S11", "space_group": "Pmn2_1", "share_of_atoms": 0.556, "formation_energy_eV_per_atom": -1.563, "structure_is_from": "the Materials Project"}, {"formula": "BaBi2S4", "space_group": "P-6", "share_of_atoms": 0.389, "formation_energy_eV_per_atom": -1.084, "structure_is_from": "the Materials Project"}, {"formula": "BaS", "space_group": "Fm-3m", "share_of_atoms": 0.056, "formation_energy_eV_per_atom": -2.448, "structure_is_from": "the Materials Project"}], "energy_above_that_mixture_meV_per_atom": -26}, "measured": ["Measured at an unlisted temperature: a = 12.121 Å, b = 8.913 Å and c = 8.837 Å (Geng et al., Inorganic Chemistry, 2011; COD 4324723). The relaxed volume is 0.4% smaller. In the measured cell, the relaxed fractional coordinates put every atom within 0.06 Å of its measured place.", "The measured magnetic order is antiferromagnetic, at 2 K, by neutron diffraction, on a powder (Sheath et al., Inorganic Chemistry, 2024).", "The measured ordered moment of its Fe atoms is 3.78 μB, at a low temperature, by neutron diffraction, on a powder (Sheath et al., Inorganic Chemistry, 2024).", "The measured Néel temperature is 35 K, by neutron diffraction, on a powder (Sheath et al., Inorganic Chemistry, 2024).", "The measured direction of the moments is along the 12.1 Å axis, at 2 K, by neutron diffraction, on a powder (Sheath et al., Inorganic Chemistry, 2024).", "The measured Weiss temperature is −55 K, fitted between 250 and 300 K, from the magnetic susceptibility, on a powder (Sheath et al., Inorganic Chemistry, 2024).", "A real order can be non-collinear, or repeat over a longer distance than any of the few arrangements that are calculated.", "An ordered moment that is measured by neutrons includes the orbital part, and in an antiferromagnet is lowered by zero-point fluctuations of the spins, while a calculated one is the spin within a sphere.", "Measured: band gap 1.28 eV (orthorhombic Pnma, powder, UV-vis-NIR absorption).", "Measured: volume 26.52 Å³/atom (293 K, diffraction)."], "notes_on_the_results": {"notes": ["Through its 8 S, Ba shares faces with 2 Ba, edges with 3 Ba, 4 Bi and 3 Fe, and corners with 8 Ba. Through its 6 S, Bi shares edges with 8 Ba, 2 Bi and 1 Fe, and corners with 3 Fe. Through its 4 S, Fe shares edges with 6 Ba and 1 Bi, and corners with 3 Bi.", "The formation energy is relative to bcc Ba, rhombohedral Bi, ferromagnetic bcc Fe and orthorhombic S₈.", "The relaxed crystal is itself among the listed phases, one from the Materials Project, and the Materials Project or the COD lists a sample in its space group."]}, "run_times": {"relaxation_and_ground_state": ["The learned potential PET-OMat, first guess at the structure, which DFT may not use (36 atoms): 11 s on 4 vCPUs (AMD EPYC).", "r²SCAN+rVV10 single point, 17 runs: from 10 s (36 atoms, 18 k-points, light settings) to 66 s (72 atoms, 24 k-points, spin-polarised) on 16 vCPUs (AMD EPYC), summing to 7.3 min.", "r²SCAN+rVV10 relaxation (36 atoms, 18 k-points, spin-polarised, 6 steps): 39 s on 16 vCPUs (AMD EPYC).", "r²SCAN+rVV10 single point with band energies, 4 runs (72 atoms, spin-polarised): from 69 s (9 k-points, bands at 10 k-points) to 3.5 min (24 k-points, bands at 33 k-points) on 16 vCPUs (AMD EPYC), summing to 9.8 min.", "r²SCAN+rVV10+SOC single point with band energies (72 atoms, 9 k-points, bands at 10 k-points): 69 min on 16 vCPUs (AMD EPYC).", "Together these used 23 vCPU-hours."]}}